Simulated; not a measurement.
{"series": "Fluorite oxides with 4 Ce on cation sites, in a cell of 32 formula units, as a (001) film at 0% strain", "what_changes": "the host", "about": "These values are gathered from the members' own records, and the series may have further members that aren't given here. A pair of members is compared in the methods that have both. The methods disagree on it if two put it in opposite orders, each by more than any stated margin, and it's otherwise too close to tell if one is within that margin. Signs are counted likewise. A percentage is null where the mean size is within the margin. Agreement between methods doesn't show that they're right.", "quantities": [{"quantity": "the monoclinic (P2₁/c) phase's energy over that of the polar phase in the film's named orientation, in meV per formula unit", "methods_and_checks": ["DFT, from structures that the learned potential PET-MAD proposed. Each semilocal functional has its own relaxations, and any other method is a single point on those of r²SCAN+rVV10. A film is a bulk cell, strained from its own composition's stress-free polar phase. This phase takes its lowest orientation on that plane in r²SCAN+rVV10, while the polar one that it's set against isn't turned. The other methods mostly keep that orientation, which needn't be their lowest. The nearest checks against measurements follow, for r²SCAN+rVV10. The tetragonal phase's energy over the monoclinic's at 0 K, against the heats of that change in hot HfO2 and ZrO2: 28% too high on 2 values (mark 30%); the change is 98% off. This missed our marks. Whether the dopants with which one lab found a high remanent polarisation (Y, La, Sr, Ba, Nd, Sm and Er) favour polar over monoclinic HfO2, at 6.25%, more than those with a low one (Al, Ga, In, Mg, Co and Ni): 42 of 42 pairs go the right way. This met our marks. The order within either group wasn't tested. Which way HfO2's phases move with more Y, Sr, Ba, Mg or Ce, against experiment: 5 of 6 go the right way. This met our marks. The wrong one is Mg's."], "members": [{"member": "Hf0.5Zr0.5O2", "r²SCAN+rVV10": -4.7, "r²SCAN": -19.0, "PBEsol": -22.1, "LDA": -8.6, "HSE06": -29.4}, {"member": "HfO2", "r²SCAN+rVV10": -6.8, "r²SCAN": -21.7, "PBEsol": -24.1, "LDA": -11.4, "HSE06": -30.4}, {"member": "ZrO2", "r²SCAN+rVV10": -3.0, "r²SCAN": -16.6, "PBEsol": -20.7, "LDA": -6.4, "HSE06": -28.2}], "agreement": {"margin": 2.0, "all methods": {"on_each_member's_sign": {"agree": 3, "disagree": 0}, "on_each_pair's_order": {"agree": 1, "disagree": 0, "too_close_to_tell": 2}}, "r²SCAN against r²SCAN+rVV10": {"on_each_member's_sign": {"agree": 3, "disagree": 0}, "on_each_pair's_order": {"agree": 2, "disagree": 0, "too_close_to_tell": 1}, "mean_difference": -14.3, "mean_absolute_difference_as_percent_of_the_mean_size": 295.2, "mean_absolute_difference_in_changes_between_members_as_percent_of_their_mean_size": 34.2}, "PBEsol against r²SCAN+rVV10": {"on_each_member's_sign": {"agree": 3, "disagree": 0}, "on_each_pair's_order": {"agree": 1, "disagree": 0, "too_close_to_tell": 2}, "mean_difference": -17.5, "mean_absolute_difference_as_percent_of_the_mean_size": 361.4, "mean_absolute_difference_in_changes_between_members_as_percent_of_their_mean_size": 10.5}, "LDA against r²SCAN+rVV10": {"on_each_member's_sign": {"agree": 3, "disagree": 0}, "on_each_pair's_order": {"agree": 2, "disagree": 0, "too_close_to_tell": 1}, "mean_difference": -3.97, "mean_absolute_difference_as_percent_of_the_mean_size": 82.1, "mean_absolute_difference_in_changes_between_members_as_percent_of_their_mean_size": 31.6}, "HSE06 against r²SCAN+rVV10": {"on_each_member's_sign": {"agree": 3, "disagree": 0}, "on_each_pair's_order": {"agree": 1, "disagree": 0, "too_close_to_tell": 2}, "mean_difference": -24.5, "mean_absolute_difference_as_percent_of_the_mean_size": 506.9, "mean_absolute_difference_in_changes_between_members_as_percent_of_their_mean_size": 42.1}}}, {"quantity": "the tetragonal (P4₂/nmc) phase's energy over that of the polar phase in the film's named orientation, in meV per formula unit", "methods_and_checks": ["DFT, from structures that the learned potential PET-MAD proposed. Each semilocal functional has its own relaxations, and any other method is a single point on those of r²SCAN+rVV10. A film is a bulk cell, strained from its own composition's stress-free polar phase. This phase takes its lowest orientation on that plane in r²SCAN+rVV10, while the polar one that it's set against isn't turned. The other methods mostly keep that orientation, which needn't be their lowest. The nearest checks against measurements follow, for r²SCAN+rVV10. The tetragonal phase's energy over the monoclinic's at 0 K, against the heats of that change in hot HfO2 and ZrO2: 28% too high on 2 values (mark 30%); the change is 98% off. This missed our marks. Whether the dopants with which one lab found a high remanent polarisation (Y, La, Sr, Ba, Nd, Sm and Er) favour polar over monoclinic HfO2, at 6.25%, more than those with a low one (Al, Ga, In, Mg, Co and Ni): 42 of 42 pairs go the right way. This met our marks. The order within either group wasn't tested. Which way HfO2's phases move with more Y, Sr, Ba, Mg or Ce, against experiment: 5 of 6 go the right way. This met our marks. The wrong one is Mg's."], "members": [{"member": "Hf0.5Zr0.5O2", "note": "Its own record lists a doubt. In r²SCAN, the tetragonal phase distorted past our own limits for counting it as that phase.", "r²SCAN+rVV10": 36.1, "PBEsol": 32.1, "LDA": 21.0, "HSE06": 38.3}, {"member": "HfO2", "note": "Its own record lists a doubt. The cell that is listed as tetragonal is so only on average. It has distorted with the cell's own period, and only 36% of the Hf and Zr that could have eight bonds keep them. An undistorted tetragonal phase would lie higher.", "r²SCAN+rVV10": 53.5, "r²SCAN": 52.9, "PBEsol": 47.0, "LDA": 43.4, "HSE06": 52.1}, {"member": "ZrO2", "r²SCAN+rVV10": 13.4, "r²SCAN": 17.6, "PBEsol": 11.9, "LDA": -2.4, "HSE06": 20.3}], "agreement": {"margin": 2.0, "all methods": {"on_each_member's_sign": {"agree": 2, "disagree": 1}, "on_each_pair's_order": {"agree": 3, "disagree": 0}}, "PBEsol against r²SCAN+rVV10": {"on_each_member's_sign": {"agree": 3, "disagree": 0}, "on_each_pair's_order": {"agree": 3, "disagree": 0}, "mean_difference": -4.0, "mean_absolute_difference_as_percent_of_the_mean_size": 11.7, "mean_absolute_difference_in_changes_between_members_as_percent_of_their_mean_size": 12.5}, "LDA against r²SCAN+rVV10": {"on_each_member's_sign": {"agree": 2, "disagree": 1}, "on_each_pair's_order": {"agree": 3, "disagree": 0}, "mean_difference": -13.7, "mean_absolute_difference_as_percent_of_the_mean_size": 39.8, "mean_absolute_difference_in_changes_between_members_as_percent_of_their_mean_size": 14.2}, "HSE06 against r²SCAN+rVV10": {"on_each_member's_sign": {"agree": 3, "disagree": 0}, "on_each_pair's_order": {"agree": 3, "disagree": 0}, "mean_difference": 2.57, "mean_absolute_difference_as_percent_of_the_mean_size": 10.2, "mean_absolute_difference_in_changes_between_members_as_percent_of_their_mean_size": 20.7}, "r²SCAN against r²SCAN+rVV10": {"on_each_member's_sign": {"agree": 2, "disagree": 0}, "on_each_pair's_order": {"agree": 1, "disagree": 0}, "mean_difference": 1.8, "mean_absolute_difference_as_percent_of_the_mean_size": 7.2, "mean_absolute_difference_in_changes_between_members_as_percent_of_their_mean_size": 12.0}}}, {"quantity": "the best-oriented polar phase's energy over that of the polar phase in the film's named orientation, in meV per formula unit", "methods_and_checks": ["DFT, from structures that the learned potential PET-MAD proposed. Each semilocal functional has its own relaxations, and any other method is a single point on those of r²SCAN+rVV10. A film is a bulk cell, strained from its own composition's stress-free polar phase. This phase takes its lowest orientation on that plane in r²SCAN+rVV10, while the polar one that it's set against isn't turned. The other methods mostly keep that orientation, which needn't be their lowest. The nearest checks against measurements follow, for r²SCAN+rVV10. The tetragonal phase's energy over the monoclinic's at 0 K, against the heats of that change in hot HfO2 and ZrO2: 28% too high on 2 values (mark 30%); the change is 98% off. This missed our marks. Whether the dopants with which one lab found a high remanent polarisation (Y, La, Sr, Ba, Nd, Sm and Er) favour polar over monoclinic HfO2, at 6.25%, more than those with a low one (Al, Ga, In, Mg, Co and Ni): 42 of 42 pairs go the right way. This met our marks. The order within either group wasn't tested. Which way HfO2's phases move with more Y, Sr, Ba, Mg or Ce, against experiment: 5 of 6 go the right way. This met our marks. The wrong one is Mg's."], "members": [{"member": "Hf0.5Zr0.5O2", "r²SCAN+rVV10": 0.0, "r²SCAN": 0.0, "PBEsol": 0.0, "LDA": 0.0, "HSE06": 0.0}, {"member": "HfO2", "r²SCAN+rVV10": 0.0, "r²SCAN": 0.0, "PBEsol": 0.0, "LDA": 0.0, "HSE06": 0.0}, {"member": "ZrO2", "r²SCAN+rVV10": 0.0, "r²SCAN": 0.0, "PBEsol": 0.0, "LDA": 0.0, "HSE06": 0.0}], "agreement": {"margin": 2.0, "all methods": {"on_each_member's_sign": {"agree": 0, "disagree": 0, "too_close_to_tell": 3}, "on_each_pair's_order": {"agree": 0, "disagree": 0, "too_close_to_tell": 3}}, "r²SCAN against r²SCAN+rVV10": {"on_each_member's_sign": {"agree": 0, "disagree": 0, "too_close_to_tell": 3}, "on_each_pair's_order": {"agree": 0, "disagree": 0, "too_close_to_tell": 3}, "mean_difference": 0.0, "mean_absolute_difference_as_percent_of_the_mean_size": null, "mean_absolute_difference_in_changes_between_members_as_percent_of_their_mean_size": null}, "PBEsol against r²SCAN+rVV10": {"on_each_member's_sign": {"agree": 0, "disagree": 0, "too_close_to_tell": 3}, "on_each_pair's_order": {"agree": 0, "disagree": 0, "too_close_to_tell": 3}, "mean_difference": 0.0, "mean_absolute_difference_as_percent_of_the_mean_size": null, "mean_absolute_difference_in_changes_between_members_as_percent_of_their_mean_size": null}, "LDA against r²SCAN+rVV10": {"on_each_member's_sign": {"agree": 0, "disagree": 0, "too_close_to_tell": 3}, "on_each_pair's_order": {"agree": 0, "disagree": 0, "too_close_to_tell": 3}, "mean_difference": 0.0, "mean_absolute_difference_as_percent_of_the_mean_size": null, "mean_absolute_difference_in_changes_between_members_as_percent_of_their_mean_size": null}, "HSE06 against r²SCAN+rVV10": {"on_each_member's_sign": {"agree": 0, "disagree": 0, "too_close_to_tell": 3}, "on_each_pair's_order": {"agree": 0, "disagree": 0, "too_close_to_tell": 3}, "mean_difference": 0.0, "mean_absolute_difference_as_percent_of_the_mean_size": null, "mean_absolute_difference_in_changes_between_members_as_percent_of_their_mean_size": null}}}, {"quantity": "the polar phase's gap, in eV", "methods_and_checks": ["DFT, from structures that the learned potential PET-MAD proposed. Each semilocal functional has its own relaxations, and any other method is a single point on those of r²SCAN+rVV10. A film is a bulk cell, strained from its own composition's stress-free polar phase. The gap counts a defect's level. The nearest checks against measurements follow. The HSE06 gap, against a film of Hf0.5Zr0.5O2: 6% too high on 1 value (mark 10%). This met our marks."], "members": [{"member": "Hf0.5Zr0.5O2", "r²SCAN+rVV10": 2.3, "r²SCAN": 2.26, "PBEsol": 2.02, "LDA": 2.08, "HSE06": 3.88}, {"member": "HfO2", "r²SCAN+rVV10": 2.3, "r²SCAN": 2.26, "PBEsol": 2.02, "LDA": 2.08, "HSE06": 3.89}, {"member": "ZrO2", "r²SCAN+rVV10": 2.3, "r²SCAN": 2.27, "PBEsol": 2.03, "LDA": 2.08, "HSE06": 3.87}], "agreement": {"margin": 0.03, "all methods": {"on_each_member's_sign": {"agree": 3, "disagree": 0}, "on_each_pair's_order": {"agree": 0, "disagree": 0, "too_close_to_tell": 3}}, "r²SCAN against r²SCAN+rVV10": {"on_each_member's_sign": {"agree": 3, "disagree": 0}, "on_each_pair's_order": {"agree": 0, "disagree": 0, "too_close_to_tell": 3}, "mean_difference": -0.0367, "mean_absolute_difference_as_percent_of_the_mean_size": 1.6, "mean_absolute_difference_in_changes_between_members_as_percent_of_their_mean_size": null}, "PBEsol against r²SCAN+rVV10": {"on_each_member's_sign": {"agree": 3, "disagree": 0}, "on_each_pair's_order": {"agree": 0, "disagree": 0, "too_close_to_tell": 3}, "mean_difference": -0.277, "mean_absolute_difference_as_percent_of_the_mean_size": 12.0, "mean_absolute_difference_in_changes_between_members_as_percent_of_their_mean_size": null}, "LDA against r²SCAN+rVV10": {"on_each_member's_sign": {"agree": 3, "disagree": 0}, "on_each_pair's_order": {"agree": 0, "disagree": 0, "too_close_to_tell": 3}, "mean_difference": -0.22, "mean_absolute_difference_as_percent_of_the_mean_size": 9.6, "mean_absolute_difference_in_changes_between_members_as_percent_of_their_mean_size": null}, "HSE06 against r²SCAN+rVV10": {"on_each_member's_sign": {"agree": 3, "disagree": 0}, "on_each_pair's_order": {"agree": 0, "disagree": 0, "too_close_to_tell": 3}, "mean_difference": 1.58, "mean_absolute_difference_as_percent_of_the_mean_size": 68.7, "mean_absolute_difference_in_changes_between_members_as_percent_of_their_mean_size": null}}}, {"quantity": "the barrier to uniform reversal by the tetragonal structure, in meV per formula unit", "methods_and_checks": ["DFT, from structures that the learned potential PET-MAD proposed. Each semilocal functional has its own relaxations, and any other method is a single point on those of r²SCAN+rVV10. A film is a bulk cell, strained from its own composition's stress-free polar phase. A barrier is its top over the starting state, so it leaves out the larger climb from any lower structure on the way. Barriers have no measured values. The nearest checks against measurements follow, for r²SCAN+rVV10. The steepest slope of a uniform reversal's energy against its polarisation, on the route where it's least, against the coercive fields along c of (111) HfO2 films with Ce, Y or Zr: 7.7 times as large on 5 values (mark 50%). This missed our marks. Films switch by nuclei and moving walls."], "members": [{"member": "Hf0.5Zr0.5O2", "r²SCAN+rVV10": 42.3, "r²SCAN": 43.6, "PBEsol": 38.3, "LDA": 33.6, "HSE06": 41.2}, {"member": "HfO2", "r²SCAN+rVV10": 62.7, "r²SCAN": 63.1, "PBEsol": 56.0, "LDA": 52.4, "HSE06": 58.7}, {"member": "ZrO2", "r²SCAN+rVV10": 25.6, "r²SCAN": 25.7, "PBEsol": 23.6, "LDA": 19.5, "HSE06": 25.5}], "agreement": {"margin": 2.0, "all methods": {"on_each_member's_sign": {"agree": 3, "disagree": 0}, "on_each_pair's_order": {"agree": 3, "disagree": 0}}, "r²SCAN against r²SCAN+rVV10": {"on_each_member's_sign": {"agree": 3, "disagree": 0}, "on_each_pair's_order": {"agree": 3, "disagree": 0}, "mean_difference": 0.6, "mean_absolute_difference_as_percent_of_the_mean_size": 1.4, "mean_absolute_difference_in_changes_between_members_as_percent_of_their_mean_size": 3.2}, "PBEsol against r²SCAN+rVV10": {"on_each_member's_sign": {"agree": 3, "disagree": 0}, "on_each_pair's_order": {"agree": 3, "disagree": 0}, "mean_difference": -4.23, "mean_absolute_difference_as_percent_of_the_mean_size": 9.7, "mean_absolute_difference_in_changes_between_members_as_percent_of_their_mean_size": 12.7}, "LDA against r²SCAN+rVV10": {"on_each_member's_sign": {"agree": 3, "disagree": 0}, "on_each_pair's_order": {"agree": 3, "disagree": 0}, "mean_difference": -8.37, "mean_absolute_difference_as_percent_of_the_mean_size": 19.2, "mean_absolute_difference_in_changes_between_members_as_percent_of_their_mean_size": 11.3}, "HSE06 against r²SCAN+rVV10": {"on_each_member's_sign": {"agree": 3, "disagree": 0}, "on_each_pair's_order": {"agree": 3, "disagree": 0}, "mean_difference": -1.73, "mean_absolute_difference_as_percent_of_the_mean_size": 4.0, "mean_absolute_difference_in_changes_between_members_as_percent_of_their_mean_size": 10.5}}}, {"quantity": "the barrier to uniform reversal across the cation planes, in meV per formula unit", "methods_and_checks": ["DFT, from structures that the learned potential PET-MAD proposed. Each semilocal functional has its own relaxations, and any other method is a single point on those of r²SCAN+rVV10. A film is a bulk cell, strained from its own composition's stress-free polar phase. A barrier is its top over the starting state, so it leaves out the larger climb from any lower structure on the way. Barriers have no measured values. The nearest checks against measurements follow, for r²SCAN+rVV10. The steepest slope of a uniform reversal's energy against its polarisation, on the route where it's least, against the coercive fields along c of (111) HfO2 films with Ce, Y or Zr: 7.7 times as large on 5 values (mark 50%). This missed our marks. Films switch by nuclei and moving walls."], "members": [{"member": "Hf0.5Zr0.5O2", "r²SCAN+rVV10": 147.4, "r²SCAN": 160.4, "PBEsol": 151.5, "LDA": 149.2, "HSE06": 179.3}, {"member": "HfO2", "r²SCAN+rVV10": 164.0, "r²SCAN": 177.2, "PBEsol": 166.1, "LDA": 163.8, "HSE06": 193.6}, {"member": "ZrO2", "r²SCAN+rVV10": 131.9, "r²SCAN": 145.2, "PBEsol": 137.9, "LDA": 136.1, "HSE06": 166.0}], "agreement": {"margin": 2.0, "all methods": {"on_each_member's_sign": {"agree": 3, "disagree": 0}, "on_each_pair's_order": {"agree": 3, "disagree": 0}}, "r²SCAN against r²SCAN+rVV10": {"on_each_member's_sign": {"agree": 3, "disagree": 0}, "on_each_pair's_order": {"agree": 3, "disagree": 0}, "mean_difference": 13.2, "mean_absolute_difference_as_percent_of_the_mean_size": 8.9, "mean_absolute_difference_in_changes_between_members_as_percent_of_their_mean_size": 0.9}, "PBEsol against r²SCAN+rVV10": {"on_each_member's_sign": {"agree": 3, "disagree": 0}, "on_each_pair's_order": {"agree": 3, "disagree": 0}, "mean_difference": 4.07, "mean_absolute_difference_as_percent_of_the_mean_size": 2.8, "mean_absolute_difference_in_changes_between_members_as_percent_of_their_mean_size": 12.1}, "LDA against r²SCAN+rVV10": {"on_each_member's_sign": {"agree": 3, "disagree": 0}, "on_each_pair's_order": {"agree": 3, "disagree": 0}, "mean_difference": 1.93, "mean_absolute_difference_as_percent_of_the_mean_size": 1.4, "mean_absolute_difference_in_changes_between_members_as_percent_of_their_mean_size": 13.7}, "HSE06 against r²SCAN+rVV10": {"on_each_member's_sign": {"agree": 3, "disagree": 0}, "on_each_pair's_order": {"agree": 3, "disagree": 0}, "mean_difference": 31.9, "mean_absolute_difference_as_percent_of_the_mean_size": 21.6, "mean_absolute_difference_in_changes_between_members_as_percent_of_their_mean_size": 14.0}}}, {"quantity": "the barrier on the lowest free path found, in meV per formula unit", "methods_and_checks": ["DFT, from structures that the learned potential PET-MAD proposed. Each semilocal functional has its own relaxations, and any other method is a single point on those of r²SCAN+rVV10. A film is a bulk cell, strained from its own composition's stress-free polar phase. A barrier is its top over the starting state, so it leaves out the larger climb from any lower structure on the way. On a free path the rows of atoms needn't reverse in step, so its barrier depends on the cell's size. The main method is r²SCAN+rVV10. The other methods have only the saddle that is highest in the main one. Barriers have no measured values. The nearest checks against measurements follow, for r²SCAN+rVV10. The steepest slope of a uniform reversal's energy against its polarisation, on the route where it's least, against the coercive fields along c of (111) HfO2 films with Ce, Y or Zr: 7.7 times as large on 5 values (mark 50%). This missed our marks. Films switch by nuclei and moving walls."], "members": [{"member": "Hf0.5Zr0.5O2", "r²SCAN+rVV10": 38.4, "r²SCAN": 37.0, "PBEsol": 34.5, "LDA": 28.1, "HSE06": 38.7}, {"member": "HfO2", "r²SCAN+rVV10": 43.1, "r²SCAN": 43.4, "PBEsol": 40.5, "LDA": 43.6, "HSE06": 45.2}, {"member": "ZrO2", "r²SCAN+rVV10": 22.7, "r²SCAN": 23.1, "PBEsol": 20.7, "LDA": 15.6, "HSE06": 23.0}], "agreement": {"margin": 2.0, "all methods": {"on_each_member's_sign": {"agree": 3, "disagree": 0}, "on_each_pair's_order": {"agree": 3, "disagree": 0}}, "r²SCAN against r²SCAN+rVV10": {"on_each_member's_sign": {"agree": 3, "disagree": 0}, "on_each_pair's_order": {"agree": 3, "disagree": 0}, "mean_difference": -0.233, "mean_absolute_difference_as_percent_of_the_mean_size": 2.0, "mean_absolute_difference_in_changes_between_members_as_percent_of_their_mean_size": 8.8}, "PBEsol against r²SCAN+rVV10": {"on_each_member's_sign": {"agree": 3, "disagree": 0}, "on_each_pair's_order": {"agree": 3, "disagree": 0}, "mean_difference": -2.83, "mean_absolute_difference_as_percent_of_the_mean_size": 8.2, "mean_absolute_difference_in_changes_between_members_as_percent_of_their_mean_size": 9.3}, "LDA against r²SCAN+rVV10": {"on_each_member's_sign": {"agree": 3, "disagree": 0}, "on_each_pair's_order": {"agree": 3, "disagree": 0}, "mean_difference": -5.63, "mean_absolute_difference_as_percent_of_the_mean_size": 17.2, "mean_absolute_difference_in_changes_between_members_as_percent_of_their_mean_size": 52.9}, "HSE06 against r²SCAN+rVV10": {"on_each_member's_sign": {"agree": 3, "disagree": 0}, "on_each_pair's_order": {"agree": 3, "disagree": 0}, "mean_difference": 0.9, "mean_absolute_difference_as_percent_of_the_mean_size": 2.6, "mean_absolute_difference_in_changes_between_members_as_percent_of_their_mean_size": 8.8}}}, {"quantity": "the polarisation that reverses by the tetragonal structure, in μC/cm²", "methods_and_checks": ["DFT, from structures that the learned potential PET-MAD proposed. Each semilocal functional has its own relaxations, and any other method is a single point on those of r²SCAN+rVV10. A film is a bulk cell, strained from its own composition's stress-free polar phase. The nearest checks against measurements follow, for r²SCAN+rVV10. The polarisation by the tetragonal route, against spontaneous ones inferred from Y-doped HfO2 films: 12% off on 3 values (mark 20%). This met our marks. That polarisation, against √3 times the remanent one of (111) HfO2 films with Ce, Y or Zr: 2.1 times as large on 5 values (mark 20%); the changes are 46% off; 2 of 2 go the right way. This missed our marks. A remanent value counts only the part of a film that is polar and switches."], "members": [{"member": "Hf0.5Zr0.5O2", "r²SCAN+rVV10": 48.2, "r²SCAN": 46.2, "PBEsol": 48.3, "LDA": 49.8}, {"member": "HfO2", "r²SCAN+rVV10": 48.8, "r²SCAN": 46.7, "PBEsol": 48.7, "LDA": 50.6}, {"member": "ZrO2", "r²SCAN+rVV10": 47.6, "r²SCAN": 45.6, "PBEsol": 47.9, "LDA": 49.1}], "agreement": {"margin": 0.3, "all methods": {"on_each_member's_sign": {"agree": 3, "disagree": 0}, "on_each_pair's_order": {"agree": 3, "disagree": 0}}, "r²SCAN against r²SCAN+rVV10": {"on_each_member's_sign": {"agree": 3, "disagree": 0}, "on_each_pair's_order": {"agree": 3, "disagree": 0}, "mean_difference": -2.03, "mean_absolute_difference_as_percent_of_the_mean_size": 4.2, "mean_absolute_difference_in_changes_between_members_as_percent_of_their_mean_size": 8.3}, "PBEsol against r²SCAN+rVV10": {"on_each_member's_sign": {"agree": 3, "disagree": 0}, "on_each_pair's_order": {"agree": 3, "disagree": 0}, "mean_difference": 0.1, "mean_absolute_difference_as_percent_of_the_mean_size": 0.3, "mean_absolute_difference_in_changes_between_members_as_percent_of_their_mean_size": 33.3}, "LDA against r²SCAN+rVV10": {"on_each_member's_sign": {"agree": 3, "disagree": 0}, "on_each_pair's_order": {"agree": 3, "disagree": 0}, "mean_difference": 1.63, "mean_absolute_difference_as_percent_of_the_mean_size": 3.4, "mean_absolute_difference_in_changes_between_members_as_percent_of_their_mean_size": 25.0}}}, {"quantity": "the polarisation that reverses across the cation planes, in μC/cm²", "methods_and_checks": ["DFT, from structures that the learned potential PET-MAD proposed. Each semilocal functional has its own relaxations, and any other method is a single point on those of r²SCAN+rVV10. A film is a bulk cell, strained from its own composition's stress-free polar phase. The nearest checks against measurements follow, for r²SCAN+rVV10. The polarisation by the tetragonal route, against spontaneous ones inferred from Y-doped HfO2 films: 12% off on 3 values (mark 20%). This met our marks. That polarisation, against √3 times the remanent one of (111) HfO2 films with Ce, Y or Zr: 2.1 times as large on 5 values (mark 20%); the changes are 46% off; 2 of 2 go the right way. This missed our marks. A remanent value counts only the part of a film that is polar and switches."], "members": [{"member": "Hf0.5Zr0.5O2", "r²SCAN+rVV10": 71.0, "r²SCAN": 72.4, "PBEsol": 71.4, "LDA": 71.8}, {"member": "HfO2", "r²SCAN+rVV10": 71.4, "r²SCAN": 72.7, "PBEsol": 71.6, "LDA": 71.8}, {"member": "ZrO2", "r²SCAN+rVV10": 70.9, "r²SCAN": 72.2, "PBEsol": 71.2, "LDA": 71.8}], "agreement": {"margin": 0.3, "all methods": {"on_each_member's_sign": {"agree": 3, "disagree": 0}, "on_each_pair's_order": {"agree": 0, "disagree": 0, "too_close_to_tell": 3}}, "r²SCAN against r²SCAN+rVV10": {"on_each_member's_sign": {"agree": 3, "disagree": 0}, "on_each_pair's_order": {"agree": 1, "disagree": 0, "too_close_to_tell": 2}, "mean_difference": 1.33, "mean_absolute_difference_as_percent_of_the_mean_size": 1.9, "mean_absolute_difference_in_changes_between_members_as_percent_of_their_mean_size": 20.0}, "PBEsol against r²SCAN+rVV10": {"on_each_member's_sign": {"agree": 3, "disagree": 0}, "on_each_pair's_order": {"agree": 1, "disagree": 0, "too_close_to_tell": 2}, "mean_difference": 0.3, "mean_absolute_difference_as_percent_of_the_mean_size": 0.4, "mean_absolute_difference_in_changes_between_members_as_percent_of_their_mean_size": 40.0}, "LDA against r²SCAN+rVV10": {"on_each_member's_sign": {"agree": 3, "disagree": 0}, "on_each_pair's_order": {"agree": 0, "disagree": 0, "too_close_to_tell": 3}, "mean_difference": 0.7, "mean_absolute_difference_as_percent_of_the_mean_size": 1.0, "mean_absolute_difference_in_changes_between_members_as_percent_of_their_mean_size": 100.0}}}]}